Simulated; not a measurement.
{"formula": "Ca3Ni2Si7", "space_group": "Cmmm", "property": "orbital make-up of the electronic states", "method": {"name": "r²SCAN, with Löwdin's projections of the states", "program": "our DFT code", "known_error": "In our tests on 61 crystals, our DFT code and VASP agreed within 0.05 eV on a centre and 1 point on a share nine times in ten, but another choice of orbitals often changes a share by 10 to 60% of itself, and typically moves a centre by 0.1 eV, or by 0.3 for an early metal's d and 0.7 for a metal's p."}, "notes": ["Our DFT code projects the states on free atoms' orbitals, made orthogonal by Löwdin's method, and our own script averages over energy, so counts and shares are approximate.", "A shell's centre is the mean energy of the middle 80% of its filled states, over all its element's atoms, and its marks are the means around their 10% and 90% points. Its count includes its share of the bonds, so a formally empty shell has one too.", "Energies are from the Fermi level, and states are counted down to −12 eV, or −17 for Si 3p. A shell may have gaps between its marks, so its centre is a mean and needn't be a level. Weight in a distant band can pull a mark far out, and the centre too.", "Densities of states are of both spins, and are converged to about 5%, except beside narrow peaks and in dips. Those at the Fermi level are averaged over about 0.1 eV, so beside a steep edge they take in its tail.", "The rest of the states lies in shells that aren't named, such as most elements' outer s, or in no orbital, as between the atoms. Most metals' empty p shells aren't projected on, so their neighbours' counts and shares take in part of that weight.", "The empty d shell of Ca is projected on for the shares, and not for the counts.", "The d shell of Ca is wide enough to take in part of the neighbours' states, so its weight at the Fermi level can be too high."], "values": {"filled_shells": {"Ni 3d": {"electrons_per_atom": 8.9, "centre_eV": -2.81, "lower_mark_eV": -4.2, "upper_mark_eV": -1.3}, "Si 3p": {"electrons_per_atom": 3.1, "centre_eV": -3.43, "lower_mark_eV": -7.8, "upper_mark_eV": -0.8}}, "states_at_the_fermi_level_per_eV_per_atom": 0.44, "mean_states_per_eV_per_atom_in_ranges_from_the_fermi_level": {"−1.5 to 0 eV": 0.42, "−0.3 to 0 eV": 0.42, "0 to 0.3 eV": 0.44, "0 to 1.5 eV": 0.3}, "shares_at_the_fermi_level_percent": {"Si 3p": 50, "Ca 3d": 19, "Ni 3d": 15, "the rest": 16}, "states_at_the_fermi_level_per_eV_per_atom_of_its_element": {"Ca 3d": 0.33, "Ni 3d": 0.41, "Si 3p": 0.38}}, "structure": {"cell": {"a": 3.969, "b": 24.815, "c": 4.13}, "sites": [["Ca", "2a", 0, 0, 0], ["Ca", "4j", 0, 0.3175, 0.5], ["Ni", "4i", 0, 0.1289, 0], ["Si", "2c", 0.5, 0, 0.5], ["Si", "4i", 0, 0.222, 0], ["Si", "4i", 0, 0.4139, 0], ["Si", "4j", 0, 0.086, 0.5]], "relaxed_in": "r²SCAN", "starting_structure": "a calculated one from the Alexandria database"}, "ground_state": {"method": "r²SCAN", "program": "our DFT code", "energy_above_hull_meV_per_atom": 138, "magnetic_order": "none"}, "notes_on_the_results": {"notes": ["Within 1.5 eV of the Fermi level the density of states, per eV and atom and averaged over about 0.1 eV, is highest (0.56) at the lower end of that range. Within 1.5 eV of the Fermi level it is lowest (0.23) at +0.90 eV."]}, "run_times": {"this_property": ["Our DFT code, r²SCAN single point with density of states, 2 runs (12 atoms, 9×9×9 k-mesh, 4,624-point k-mesh for the density of states): 86 s to 2.0 min each on 16 vCPUs (Intel Xeon).", "Of these, the runs added for the analysis of the shells (methods run: r²SCAN) used 33 vCPU-minutes.", "Of these, the runs added for the analysis of the Fermi level (methods run: r²SCAN) used 23 vCPU-minutes.", "A calculation may also rest on runs that weren't added for it."]}}